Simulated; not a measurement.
{"formula": "CaSc2MgZn4", "space_group": "R-3m", "property": "orbital make-up of the electronic states", "method": {"name": "r²SCAN, with Löwdin's projections of the states", "program": "our DFT code", "known_error": "In our tests on 61 crystals, our DFT code and VASP agreed within 0.05 eV on a centre and 1 point on a share nine times in ten, but another choice of orbitals often changes a share by 10 to 60% of itself, and typically moves a centre by 0.1 eV, or by 0.3 for an early metal's d and 0.7 for a metal's p."}, "notes": ["Our DFT code projects the states on free atoms' orbitals, made orthogonal by Löwdin's method, and our own script averages over energy, so counts and shares are approximate.", "A shell's centre is the mean energy of the middle 80% of its filled states, over all its element's atoms, and its marks are the means around their 10% and 90% points. Its count includes its share of the bonds, so a formally empty shell has one too.", "In our tests against measurement (in arXiv:1505.05245 and arXiv:2007.11150), r²SCAN put the d states of Zn and Cd 1.6 to 3.2 eV too high.", "Energies are from the Fermi level, and states are counted down to −17 eV. A shell may have gaps between its marks, so its centre is a mean and needn't be a level. Weight in a distant band can pull a mark far out, and the centre too.", "Densities of states are of both spins, and are converged to about 5%, except beside narrow peaks and in dips. Those at the Fermi level are averaged over about 0.1 eV, so beside a steep edge they take in its tail.", "The empty d shell of Ca is projected on for the shares, and not for the counts.", "The d shells of Ca and Sc are wide enough to take in part of the neighbours' states, so their weight in the filled states and at the Fermi level can be too high."], "caution": "Some of these results are doubtful; see the notes after them.", "values": {"filled_shells": {"Sc 3d": {"electrons_per_atom": 2.3, "centre_eV": -1.48, "lower_mark_eV": -4.4, "upper_mark_eV": -0.2}, "Zn 3d": {"electrons_per_atom": 10.0, "centre_eV": -7.33, "lower_mark_eV": -7.5, "upper_mark_eV": -7.2}}, "states_at_the_fermi_level_per_eV_per_atom": 0.51, "mean_states_per_eV_per_atom_in_ranges_from_the_fermi_level": {"−1.5 to 0 eV": 0.58, "−0.3 to 0 eV": 0.54, "0 to 0.3 eV": 0.48, "0 to 1.5 eV": 0.6}, "shares_at_the_fermi_level_percent": {"Sc 3d": 47, "Ca 3d": 12, "Zn 3d": 1, "the rest": 40}, "states_at_the_fermi_level_per_eV_per_atom_of_its_element": {"Ca 3d": 0.5, "Sc 3d": 0.95, "Zn 3d": 0.009}}, "structure": {"cell": {"a": 4.748, "c": 23.782}, "sites": [["Ca", "3a", 0, 0, 0], ["Sc", "6c", 0, 0, 0.2454], ["Mg", "3b", 0, 0, 0.5], ["Zn", "6c", 0, 0, 0.1255], ["Zn", "6c", 0, 0, 0.3818]], "relaxed_in": "r²SCAN", "starting_structure": "a calculated one from the Alexandria database"}, "ground_state": {"method": "r²SCAN", "program": "our DFT code", "energy_above_hull_meV_per_atom": 85, "magnetic_order": "none"}, "repeats": [{"of": "the analysis of the shells", "report": ["Our own script projected VASP's r²SCAN states of our DFT code's structure on free atoms' orbitals, made orthogonal by Löwdin's method, so counts and shares are approximate.", "Filled states per atom, of the shells that this analysis covers, with their centre, and in brackets their mean energies around the 10% and the 90% mark: Sc 3d, 2.3 electrons at −1.47 eV (−4.35 to −0.23); Zn 3d, 10.0 electrons at −7.34 eV (−7.49 to −7.18).", "Energies are from the Fermi level, and states are counted down to −17 eV. A shell may have gaps between its marks, and a little weight in a distant band can pull either one far out. The d shell of Sc is wide enough to take in part of its neighbours' states, so its count can be too high."]}, {"of": "the analysis of the Fermi level", "report": ["Our own script projected VASP's r²SCAN states of our DFT code's structure on free atoms' orbitals, made orthogonal by Löwdin's method, so counts and shares are approximate.", "States at the Fermi level, per eV and per atom of each element: Ca 3d 0.504, Sc 3d 0.965 and Zn 3d 0.008. So the states there are 12% Ca 3d, 47% Sc 3d, 1% Zn 3d and 40% in other orbitals. The d shells of Ca and Sc are wide enough to take in part of their neighbours' states, so their shares can be too high.", "All the states, of both spins, per eV and atom: 0.510 at the Fermi level. Below it they average 0.535 over 0.3 eV and 0.577 over 1.5 eV, and above it 0.475 and 0.596.", "Within 1.5 eV of the Fermi level, and averaged over about 0.1 eV, that density is highest (1.31) at the upper end of that range. It is lowest (0.39) at +0.45 eV."]}], "notes_on_the_results": {"notes": ["Within 1.5 eV of the Fermi level the density of states, per eV and atom and averaged over about 0.1 eV, is highest (1.32) at the upper end of that range. Within 1.5 eV of the Fermi level it is lowest (0.39) at +0.45 eV.", "The rest of the states lies in shells that aren't named, such as most elements' outer s, or in no orbital, as between the atoms. At the Fermi level it is so large that the named shells are a poor description. Most metals' empty p shells aren't projected on, so their neighbours' counts and shares take in part of that weight."]}, "run_times": {"this_property": ["Our DFT code, r²SCAN single point with density of states, 2 runs (8 atoms, 9×9×9 k-mesh, 16×16×16 k-mesh for the density of states): 18 to 19 s each on 16 vCPUs (AMD EPYC).", "Of these, the runs added for the analysis of the shells (methods run: r²SCAN) used 5.1 vCPU-minutes.", "Of these, the runs added for the analysis of the Fermi level (methods run: r²SCAN) used 4.8 vCPU-minutes.", "A calculation may also rest on runs that weren't added for it."]}}